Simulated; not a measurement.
{"material": "amorphous Al₇₁Na₂₉ oxide", "family": "silicate glasses and oxynitrides", "design": {"base": "Al", "second": "Na", "second_percent": 29, "third": null, "third_percent": 0, "fourth": null, "fourth_percent": 0, "nitrogen": 0}, "nominal_atomic_percent": {"Al": 32.13, "Na": 13.12, "O": 54.75}, "method": "One cell of this glass, which learned potentials quenched from the melt and DFT then relaxed. One cell's values scatter about the glass's. Springs kept the hot anions from pairing. So fast a quench leaves more disorder than a real glass has, and the composition may really crystallise or unmix. VASP then calculated the cells in r²SCAN+rVV10 at one k-point, without spin. A cell counts as relaxed if no force is over 0.15 eV/Å. A learned potential proposes how the ions follow a strain or a field, and directions in which it slides are pinned. That can leave one cell's modulus a fifth too high. The moduli are Voigt's averages, an upper bound. Neighbours are counted within 1.32 times the cation's usual distance to its three nearest anions, and their means are over the cations. The mean bond length averages each kind of bond's median. The formation energy is from the elements' crystals and molecules, whose runs had their own cutoff and k-meshes, with no correction. The electrons' responses are plain r²SCAN's. The spectrum is of independent electrons on a finer mesh, with the empty bands raised by HSE06's shift. Tauc's line is fitted where α is 30,000 to 200,000 per cm, and no gap is given where it ends well below the cells' lowest transitions. The index is at 633 nm, from ε∞ in a finite field, with that spectrum's dispersion.", "check_against_measurements": {"summary": "Against measurements on dense films and bulk glasses of oxides and oxynitrides, this method's mean error, and its root-mean-square error in a change, were: density 1% low and 5% (45 cases); Young's modulus 18% low and 21% (29 cases); index 1% high and 3% (34 cases); dielectric constant κ 3% low and 37% (76 cases); Tauc gap 13% low and 23% (31 cases, and 1 with no value). Over amorphous materials of all sorts, they were 1% high and 2% for 50 bond lengths, and 1% high and 13% for 53 coordination numbers. No formation energy or thermal conductivity was compared.", "properties": {"density": {"bar": "met", "least_change_taken_as_resolved": "12%"}, "Young's modulus": {"bar": "missed, with an error in a change of 21% (23% among films), against a bar of 11% and 64% for predicting no change", "least_change_taken_as_resolved": "26%"}, "refractive index": {"bar": "missed, with an error in a change of 4.1% among films, against a bar of 3.5% and 19% for predicting no change", "least_change_taken_as_resolved": "7%"}, "dielectric constant κ": {"bar": "missed, with an error in a change of 37% (45% among films), against a bar of 15% and 90% for predicting no change", "least_change_taken_as_resolved": "45%"}, "Tauc gap": {"bar": "missed, with an error in a change of 23%, against a bar of 9% and 39% for predicting no change", "least_change_taken_as_resolved": "26%"}, "mean bond length": {"bar": "missed, with an error in a change of 2.7% among films, against a bar of 2% and 22% for predicting no change", "least_change_taken_as_resolved": "4%"}, "mean coordination number": {"bar": "missed, with an error in a change of 13% (15% among films), against a bar of 10% and 69% for predicting no change", "least_change_taken_as_resolved": "17%"}}}, "atoms_in_the_cell": {"Al": 31, "Na": 13, "O": 53}, "density_g_per_cm3": 2.688, "youngs_modulus_gpa": 103.619, "mean_coordination": 4.75, "mean_bond_length_angstrom": 2.04, "formation_energy_ev_per_atom": -2.975, "static_dielectric_constant": 7.2, "refractive_index": 1.579, "tauc_gap_ev": 4.938, "bulk_modulus_gpa": 71.863, "shear_modulus_gpa": 41.129, "electronic_dielectric_constant": 2.453, "hse06_gap_between_levels_at_gamma_ev": 5.0, "failures": [], "structure_from_the_learned_potential": {"cubic_cell_side_angstrom": 10.714, "positions_angstrom": {"Al": [[4.895, 7.769, 5.929], [10.018, 3.047, 5.071], [1.003, 3.289, 7.845], [3.55, 9.644, 7.411], [1.068, 9.074, 3.688], [9.516, 1.096, 6.956], [8.421, 3.167, 0.053], [7.662, 2.429, 2.978], [7.791, 7.108, 2.049], [10.125, 9.417, 9.186], [8.121, 0.516, 9.363], [2.135, 3.857, 5.13], [7.015, 8.518, 10.517], [0.194, 6.376, 4.704], [9.141, 10.69, 4.497], [4.467, 2.616, 3.728], [0.666, 4.411, 10.183], [0.427, 9.029, 6.582], [8.986, 5.249, 3.814], [0.149, 1.148, 10.278], [4.029, 2.211, 6.753], [6.715, 10.015, 2.623], [0.146, 6.94, 1.644], [3.316, 5.797, 3.832], [4.497, 7.814, 9.128], [6.676, 2.443, 8.347], [4.034, 10.474, 4.445], [7.721, 8.029, 4.82], [2.671, 2.377, 0.763], [2.773, 5.759, 0.581], [4.539, 0.498, 9.365]], "Na": [[1.353, 1.093, 3.045], [1.553, 0.867, 5.831], [2.37, 9.531, 0.659], [5.804, 4.933, 1.781], [9.61, 5.88, 7.443], [0.226, 3.607, 2.208], [6.02, 5.065, 5.011], [5.564, 1.4, 1.124], [6.636, 1.026, 5.481], [6.626, 5.694, 9.518], [9.473, 9.983, 1.454], [1.765, 6.901, 8.509], [7.456, 8.913, 7.451]], "O": [[10.535, 5.792, 2.997], [0.774, 8.025, 5.152], [7.275, 2.992, 1.359], [3.955, 0.746, 7.704], [3.594, 2.387, 2.272], [1.067, 1.673, 1.032], [7.497, 5.693, 3.057], [2.478, 3.164, 6.78], [0.962, 2.803, 4.406], [9.988, 4.836, 5.39], [7.471, 3.629, 9.324], [6.184, 2.815, 3.856], [10.433, 10.166, 3.435], [6.208, 7.944, 9.061], [3.935, 7.737, 7.446], [3.987, 1.499, 5.093], [3.995, 9.521, 9.264], [3.492, 5.72, 2.135], [10.391, 8.185, 7.961], [9.953, 0.365, 8.552], [1.812, 5.569, 4.822], [3.65, 6.671, 10.088], [10.272, 10.449, 6.043], [4.361, 6.863, 4.606], [7.865, 1.28, 7.684], [0.726, 4.908, 8.447], [3.675, 1.332, 10.54], [7.916, 9.692, 5.312], [3.768, 4.094, 4.458], [0.858, 2.51, 9.365], [2.346, 4.049, 0.193], [6.816, 6.97, 0.636], [10.516, 2.573, 6.817], [6.254, 1.02, 9.465], [7.22, 8.398, 3.148], [1.875, 9.711, 7.187], [9.032, 3.447, 3.529], [7.937, 0.599, 3.036], [4.566, 9.549, 5.862], [9.112, 6.964, 4.76], [8.347, 9.44, 9.607], [1.317, 8.066, 2.302], [2.41, 10.135, 4.027], [0.368, 10.037, 10.493], [9.026, 1.464, 10.58], [6.594, 7.356, 5.999], [8.924, 1.613, 5.253], [1.021, 6.136, 0.308], [6.638, 9.84, 0.884], [9.306, 7.651, 1.354], [5.234, 10.639, 3.242], [9.846, 4.132, 0.25], [5.507, 2.977, 7.198]]}}, "structure_relaxed_by_dft": {"cubic_cell_side_angstrom": 10.7, "positions_angstrom": {"Al": [[4.889, 7.764, 5.928], [10.007, 3.039, 5.062], [1.003, 3.284, 7.835], [3.548, 9.635, 7.411], [1.069, 9.061, 3.681], [9.503, 1.091, 6.942], [8.412, 3.165, 0.059], [7.65, 2.427, 2.974], [7.773, 7.092, 2.039], [10.114, 9.4, 9.18], [8.114, 0.516, 9.349], [2.134, 3.858, 5.121], [7.006, 8.501, 10.494], [0.186, 6.368, 4.698], [9.131, 10.675, 4.488], [4.461, 2.615, 3.73], [0.667, 4.397, 10.17], [0.429, 9.016, 6.572], [8.974, 5.235, 3.803], [0.153, 1.146, 10.271], [4.026, 2.218, 6.748], [6.708, 9.998, 2.615], [0.145, 6.935, 1.633], [3.309, 5.8, 3.822], [4.491, 7.8, 9.115], [6.672, 2.447, 8.327], [4.035, 10.462, 4.449], [7.709, 8.013, 4.813], [2.664, 2.37, 0.774], [2.77, 5.749, 0.578], [4.533, 0.501, 9.357]], "Na": [[1.368, 1.091, 3.054], [1.555, 0.871, 5.836], [2.373, 9.547, 0.686], [5.8, 4.933, 1.753], [9.594, 5.868, 7.459], [0.232, 3.592, 2.217], [6.013, 5.061, 4.988], [5.552, 1.398, 1.13], [6.63, 1.001, 5.465], [6.564, 5.669, 9.489], [9.453, 9.973, 1.448], [1.758, 6.898, 8.51], [7.431, 8.91, 7.436]], "O": [[10.522, 5.784, 2.983], [0.767, 8.015, 5.14], [7.255, 2.99, 1.357], [3.95, 0.752, 7.696], [3.582, 2.372, 2.282], [1.062, 1.67, 1.04], [7.482, 5.681, 3.052], [2.477, 3.161, 6.769], [0.967, 2.798, 4.396], [9.968, 4.826, 5.383], [7.474, 3.629, 9.307], [6.177, 2.811, 3.863], [10.424, 10.158, 3.422], [6.203, 7.93, 9.035], [3.92, 7.727, 7.437], [3.976, 1.499, 5.093], [3.996, 9.51, 9.255], [3.502, 5.711, 2.127], [10.386, 8.17, 7.952], [9.938, 0.36, 8.539], [1.801, 5.564, 4.805], [3.648, 6.64, 10.06], [10.263, 10.435, 6.029], [4.342, 6.873, 4.6], [7.855, 1.279, 7.667], [0.73, 4.902, 8.439], [3.671, 1.335, 10.532], [7.904, 9.678, 5.306], [3.768, 4.1, 4.449], [0.856, 2.506, 9.355], [2.344, 4.04, 0.202], [6.798, 6.951, 0.625], [10.505, 2.568, 6.805], [6.248, 1.023, 9.448], [7.214, 8.384, 3.139], [1.874, 9.702, 7.177], [9.024, 3.436, 3.52], [7.924, 0.599, 3.031], [4.577, 9.55, 5.873], [9.101, 6.956, 4.743], [8.332, 9.424, 9.592], [1.321, 8.053, 2.299], [2.411, 10.117, 4.037], [0.373, 10.025, 10.486], [9.016, 1.462, 10.57], [6.584, 7.336, 5.991], [8.91, 1.61, 5.243], [1.023, 6.132, 0.299], [6.625, 9.822, 0.878], [9.288, 7.641, 1.341], [5.234, 10.627, 3.247], [9.842, 4.12, 0.266], [5.5, 2.996, 7.184]]}}, "run_times": ["melt and quench on the learned potential PET-MAD-S 1.6 (with VASP's single points, to correct its pressure), 6 runs (97 to 102 atoms): 6,674 to 14,205 s each on 4 vCPUs (AMD EPYC).", "r²SCAN+rVV10 relaxation in VASP, 6 runs (97 to 102 atoms): 423 to 806 s each on 16 vCPUs (AMD EPYC).", "r²SCAN response to a field in VASP, 4 runs (97 to 102 atoms): 580 to 1,418 s each on 16 vCPUs (AMD EPYC, Intel Xeon).", "r²SCAN+rVV10 force constants in VASP, 4 runs (97 to 102 atoms): 697 to 1,181 s each on 16 vCPUs (AMD EPYC, Intel Xeon).", "r²SCAN+rVV10 elastic constants in VASP, 6 runs (97 to 102 atoms): 1,290 to 1,958 s each on 16 vCPUs (AMD EPYC, Intel Xeon).", "HSE06 levels in VASP, 4 runs (97 to 102 atoms): 115 to 152 s each on 16 vCPUs (AMD EPYC, Intel Xeon).", "r²SCAN optical spectrum in VASP, 4 runs (97 to 102 atoms): 478 to 687 s each on 16 vCPUs (AMD EPYC)."]}